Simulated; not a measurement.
{"formula": "FeSn2", "space_group": "C2/m", "property": "magnetocrystalline anisotropy and orbital moments", "method": {"name": "r²SCAN with spin–orbit coupling, in the projected form, by second variation, summed by tetrahedra", "program": "dft", "known_error": "On 20 ferromagnetic metals in our tests, given their measured structures and orders, it had the measured easy direction for 16 and the anisotropy constant within a factor of two for 10, but another order can reverse its sign. r²SCAN has no unique form for spins that can tilt. On 60 random magnets with small cells, in the DFT code but with smearing, older PAW data and coarser k-meshes, the spin–orbit part in its multicollinear form, which we trust less, differed from the projected form's by a median of 21%, and had the other sign for 6. In the projected form, second variation came within 10% of self-consistent runs for 56 of the 58 of those that had both."}, "notes": ["These values belong to the calculated collinear order, which may well not be the real one, and another order would have others.", "The anisotropy field is 2K/M, the magnetic hardness is √(K/μ₀M²), and the bound on the energy product is for a coercivity as large as that field.", "The anisotropy is for 0 K, and includes the dipolar energy. We haven't tested the orbital moments against measurements.", "An element's sites are numbered as they come in the structure.", "The remaining notes are on the crystal's structure and ground state.", "r²SCAN puts the magnetic metals Cr, Fe and Co too low in energy beside many of their compounds, so one that has been made can seem unstable, most of all where that element is among its competing phases. r²SCAN puts grey tin, the reference for Sn, about 0.1 eV per atom too far below white tin, the metal (against the real difference in Mehl et al., arXiv:2010.07168). So a metal's formation energy can be about 0.1 eV too high for each Sn atom, as our fit to measured intermetallics also finds, with a wide scatter. That changes its energy above the hull only where elemental Sn is a competing phase.", "r²SCAN can give a metal moments that are too large, or that the real one lacks, and can choose the wrong order."], "caution": "The crystal's structure or ground state is in some doubt; see the notes after the results.", "structure": {"cell": {"a": 12.74, "b": 4.055, "c": 5.127, "beta": 104.76}, "sites": [["Fe", "4i", 0.2184, 0, 0.3733], ["Sn", "4i", 0.1643, 0, 0.8366], ["Sn", "4i", 0.4308, 0, 0.7009]], "relaxed_in": "r²SCAN", "starting_structure": "a calculated one from the Alexandria database"}, "values": {"anisotropy_constant_MJ_per_m3": 0.64, "anisotropy_energy_meV_per_magnetic_atom": 0.26, "easy_axis": "[−0.61 0 1]", "hard_axis": "[0.32 0 1]", "direction_is_clear_of_the_k_point_error": true, "anisotropy_field_T": 3.8, "magnetic_hardness_parameter": 2.11, "bound_on_the_energy_product_kJ_per_m3": 36, "spin_magnetisation_T": 0.42, "orbital_moments_μB": {"spins along [−0.61 0 1]": {"Fe": 0.075}, "spins along b": {"Fe": 0.081}}}, "ground_state": {"method": "r²SCAN", "program": "dft", "energy_above_hull_meV_per_atom": 196, "magnetic_order": "ferromagnetic", "kind_of_order_is_decided_in_this_method": false}, "notes_on_the_results": {"notes": ["Spin–orbit coupling is added to the collinear state by second variation. In r²SCAN the spin moments within atomic spheres are Fe 2.54, Sn1 −0.03, Sn2 −0.05 μB.", "The easiest direction is [−0.61 0 1]. Spins along b cost 0.256 meV per magnetic atom more, and along [0.32 0 1], the hardest, 0.330. The barrier between the first two is K = 0.64 MJ/m³, to within about 0.05 from the k-points and how they are summed.", "In meV per magnetic atom, the energy along b less that along [−0.61 0 1] is made of +0.287 from spin–orbit coupling in second variation with smearing, +0.020 from removing the smearing and −0.051 from the dipolar fields between the atoms (without a sample's shape). Half the change in each element's spin–orbit energy is Fe +0.135, Sn +0.144. That splits what two elements cause together equally between them, and would add up to the first part if second order were exact.", "Orbital moments are means over a site's atoms, projected on orthogonalised (Löwdin) atomic orbitals, in second variation, and positive where parallel to the atom's spin.", "The dipolar part is summed over the spin density of the run without spin–orbit coupling. It leaves out each atom's field on itself, taking an atom to be all the points that lie nearest to it. With touching spheres as the atoms, it would be −0.050 meV per magnetic atom, in place of −0.051.", "In its projected form, r²SCAN sees the spin density only along the direction that is being tested, so a tilt of the spins away from that direction has no exchange field.", "The finest k-mesh has 8,748 points. The directions' energies are summed on it by tetrahedra, which have no smearing but converge more slowly with the k-mesh. The density, the spin and orbital moments and the elements' shares have a Gaussian smearing of 0.1 eV. The PAW data and the cutoff, of 561 eV, are the defaults of the DFT code.", "The remaining notes are on the crystal's structure and ground state.", "Another structure of this formula, a measured one (COD 8102963) in space group I4/mcm, lies 71 meV per atom below the crystal.", "The magnetic order is undecided, since the lowest states are too close to rank with confidence."]}, "run_times": {"this_property": ["r²SCAN single point (6 atoms, 324 k-points, spin-polarised): 35 s on 4 vCPUs (Intel Xeon).", "NumPy and SciPy, dipolar sum over the spin density: 4 s on 4 vCPUs (Intel Xeon).", "r²SCAN single point with force-theorem magnetic anisotropy, continued from the converged state, 2 runs (6 atoms, 324 k-points, spin-polarised): 5.0 min (2,592-point k-mesh for the non-self-consistent bands) and 12 min (8,748-point k-mesh for the non-self-consistent bands) on 4 vCPUs (Intel Xeon).", "Together these used 69 vCPU-minutes."]}}